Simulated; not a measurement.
{"formula": "Sr3SiO5", "space_group": "I4/mcm", "property": "orbital make-up of the electronic states", "method": {"name": "r²SCAN, with Löwdin's projections of the states", "program": "our DFT code", "known_error": "In our tests on 61 crystals, our DFT code and VASP agreed within 0.05 eV on a centre and 1 point on a share nine times in ten, but another choice of orbitals often changes a share by 10 to 60% of itself, and typically moves a centre by 0.1 eV, or by 0.3 for an early metal's d and 0.7 for a metal's p."}, "notes": ["Our DFT code projects the states on free atoms' orbitals, made orthogonal by Löwdin's method, and our own script averages over energy, so counts and shares are approximate.", "A shell's centre is the mean energy of the middle 80% of its filled states, over all its element's atoms, and its marks are the means around their 10% and 90% points. Its count includes its share of the bonds, so a formally empty shell has one too.", "What a shell has below the lowest energy that is counted, as in the 2s bands of N, O and F, is left out, so its count can be short.", "Energies are from the valence-band top, and states are counted down to −12 eV. A shell may have gaps between its marks, so its centre is a mean and needn't be a level. Weight in a distant band can pull a mark far out, and the centre too.", "The shares of the highest filled and the lowest empty state are means over any states that are degenerate with them. Those within 0.3 eV can differ, since a flatter band nearby can outweigh that state.", "The rest of the states lies in shells that aren't named, such as most elements' outer s, or in no orbital, as between the atoms. At the lowest empty state it is so large that the named shells are a poor description. Most metals' empty p shells aren't projected on, so their neighbours' counts and shares take in part of that weight.", "The empty d shell of Sr is projected on for the shares, and not for the counts.", "The d shell of Sr is wide enough to take in part of the neighbours' states, so its weight in the filled states can be too high.", "The remaining notes are on the crystal's structure and ground state.", "The gap in r²SCAN is typically 20 to 30% too narrow, by our tests."], "structure": {"cell": {"a": 6.868, "c": 10.813}, "sites": [["Sr", "4a", 0, 0, 0.25], ["Sr", "8h", 0.1817, 0.6817, 0], ["Si", "4b", 0, 0.5, 0.25], ["O", "4c", 0, 0, 0], ["O", "16l", 0.1331, 0.6331, 0.342]], "relaxed_in": "r²SCAN", "starting_structure": "a calculated one from the Materials Project"}, "values": {"filled_shells": {"Si 3p": {"electrons_per_atom": 0.9, "centre_eV": -4.6, "lower_mark_eV": -4.9, "upper_mark_eV": -3.6}, "O 2p": {"electrons_per_atom": 5.3, "centre_eV": -2.56, "lower_mark_eV": -5.0, "upper_mark_eV": -0.5}}, "shares_within_0.3_eV_of_the_valence_band_top_percent": {"O 2p": 90, "Sr 4d": 6, "the rest": 4}, "shares_within_0.3_eV_of_the_conduction_band_bottom_percent": {"Sr 4d": 71, "Si 3p": 6, "O 2p": 3, "the rest": 20}, "shares_of_the_highest_filled_state_percent": {"O 2p": 92, "Sr 4d": 5, "the rest": 3}, "shares_of_the_lowest_empty_state_percent": {"Sr 4d": 8, "O 2p": 2, "the rest": 90}}, "ground_state": {"method": "r²SCAN", "program": "our DFT code", "energy_above_hull_meV_per_atom": 11, "magnetic_order": "none"}, "notes_on_the_results": {"notes": ["The remaining notes are on the crystal's structure and ground state.", "Another structure of this formula, a measured one (COD 4001112) in space group P4/ncc, lies 5 meV per atom below the crystal."]}, "run_times": {"this_property": ["Our DFT code, r²SCAN single point with density of states, 2 runs (18 atoms, 5×5×5 k-mesh, 10×10×10 k-mesh for the density of states): 12 to 14 s each on 16 vCPUs (AMD EPYC).", "Of these, the runs added for the analysis of the shells (methods run: r²SCAN) used 3.2 vCPU-minutes.", "Of these, the runs added for the analysis of the band edges (methods run: r²SCAN) used 3.7 vCPU-minutes.", "A calculation may also rest on runs that weren't added for it."]}}